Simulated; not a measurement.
{"formula": "LiHo3Ge2O8F2", "space_group": "C2/c", "property": "point defect", "of": {"defect": "Sb on Ge's site"}, "method": {"name": "DD-RSH-CAM supercell at one k-point, with the atoms held where r²SCAN left them after a search in PBEsol, and corrected for its size", "program": "VASP 6.6.1, with our DFT code for the band gap and the permittivities, and pydefect 0.10.1 for the correction", "known_error": "Seventeen donors' levels were 0.19 eV from measured ones on average, but the six deeper than 0.1 eV were 0.4 off and the worst 1.7."}, "notes": ["Charges from +1 to −1 were calculated, in a supercell of 96 atoms whose images lie 11.6 Å apart. There, at one mean-value k-point, away from Γ, VASP relaxed eleven defect structures with PBEsol, and then, with r²SCAN, the best at each charge that the defect held. A relaxation stops, often at its first step in the second functional, once it is predicted to gain under 4 meV more in the first or 8 meV in the second, and that gain is counted. One that runs out of steps may have up to 50 meV left. The size correction (after Kumagai and Oba) uses a static permittivity of 11.4 to 16.5 by axis.", "Only the nearest neighbours are listed, so longer bonds may be left out.", "In our tests on nine oxides of Zn, Cd or main-group metals, DD-RSH-CAM's gap was always wider than the measured one, by 0.7 eV on average. So this gap may be too wide, and levels may lie nearer one edge or both than is given.", "The remaining notes are on the crystal's structure and ground state.", "Ho is calculated as trivalent, with its 4f electrons held in the core, so their moment and levels are left out. Its PAW file is pslibrary's, regenerated with an added f projector that was set by agreement with VASP.", "The gap in r²SCAN is usually too narrow, but the 4f levels that are left out, above all Pr's and Tb's, can really lie inside a wide gap, and make the real one narrower still."], "caution": "Some of these results are doubtful; see the notes after them.", "values": {"host_band_gap_eV": 8.1, "stable_charges": [1, -1], "transition_levels": [{"charges": "+1/-1", "above_valence_band_eV": 5.64, "below_conduction_band_eV": 2.46}]}, "structure": {"cell": {"a": 17.533, "b": 5.04, "c": 11.574, "beta": 130.71}, "sites": [["Li", "4c", 0.25, 0.25, 0], ["Ho", "4e", 0, 0.7104, 0.25], ["Ho", "8f", 0.1212, 0.2939, 0.1496], ["Ge", "8f", 0.1455, 0.2645, 0.4901], ["O", "8f", 0.0329, 0.4229, 0.4283], ["O", "8f", 0.1321, 0.0796, 0.9756], ["O", "8f", 0.1556, 0.4313, 0.3665], ["O", "8f", 0.2285, 0.4055, 0.6712], ["F", "8f", 0.0701, 0.0929, 0.6676]], "relaxed_in": "r²SCAN", "starting_structure": "a measured one from the Crystallography Open Database"}, "ground_state": {"method": "r²SCAN", "program": "our DFT code", "energy_above_hull_meV_per_atom": 7, "magnetic_order_without_4f_moments": "none"}, "notes_on_the_results": {"notes": ["VASP then ran DD-RSH-CAM on three of the defect's structures and on the perfect cell, with the atoms held. Those are the states that were stable in r²SCAN or might become so, and the hybrid hasn't tested any other charge. The valence-band top is the perfect cell's highest level, moved by r²SCAN's step from its k-point to the true top, and the gap of 8.1 eV is DD-RSH-CAM's by our DFT code. The 4f electrons of Ho are held in the core, so any band edge, level or trapping that they would bring is left out. DD-RSH-CAM's share of exact exchange falls from 100% at short range to 30% at long range, which is the inverse of the crystal's electronic permittivity, and is half way between at 0.3 Å.", "As the Fermi level rises through the gap, the defect's charge goes from +1 to −1. (+1/−1) lies 5.64 eV above the valence-band top and 2.46 eV below the conduction-band bottom. It takes more than one electron at once (negative U), and there the charge 0 lies 0.26 eV higher.", "Counting from the valence-band top, the study from r²SCAN's energies, in HSE06's gap of 6.2 eV, has (+1/−1) at 4.10 eV. That puts (+1/−1) 2.08 eV below HSE06's conduction-band bottom.", "At a charge of +1, it has 5 O at 1.88 to 2.10 Å, where Ge had 4 O at 1.74 to 1.79 Å, and lies 0.3 Å off the site. At a charge of −1, it has 4 O at 1.99 to 2.17 Å, where Ge had 4 O at 1.74 to 1.79 Å, and lies 0.5 Å off the site, and one O atom has moved 0.7 Å away from the defect's site.", "At a charge of −1, DD-RSH-CAM leaves a force of 1.6 eV/Å, net of any in the perfect cell, on an atom, so that state might gain up to some tenths of an eV by relaxing."]}, "run_times": {"this_property": ["Our DFT code, r²SCAN DFPT permittivity and Born charges with their ground state (32 atoms, 24 k-points, 24-point k-mesh for the field's response in a reduced basis): 3.9 min on 16 vCPUs (AMD EPYC).", "Our DFT code, RPA@r²SCAN dielectric matrix at one q-point with its ground state (32 atoms, 3 k-points, 1,617 empty bands, 150 eV screening cutoff): 1.8 min on 16 vCPUs (Intel Xeon).", "Our DFT code, DD-RSH-CAM single point (32 atoms, 24 k-points): 2.7 min on 16 vCPUs (AMD EPYC).", "Our DFT code, r²SCAN single point (32 atoms, 24 k-points): 35 s on 4 vCPUs (Intel Xeon).", "Our DFT code, HSE06 single point (32 atoms, 24 k-points): 2.0 min on 16 vCPUs (AMD EPYC).", "Our DFT code, r²SCAN single point with band energies (32 atoms, 72 k-points, bands at 4 k-points): 17 s on 16 vCPUs (Intel Xeon).", "Our DFT code, r²SCAN DFPT Γ-point phonons, permittivity and Born charges with their ground state (32 atoms, 24 k-points, 24-point k-mesh for the field's response in a reduced basis): 26 min on 16 vCPUs (Intel Xeon).", "pydefect, finite-size charge corrections, 12 runs: 1 to 3 s each on 4 vCPUs (AMD EPYC), summing to 28 s.", "Its runs, timed or not, include those on the perfect crystal, and the semilocal search for the defect's structures."]}}